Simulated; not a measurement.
{"formula": "K4PuO5", "space_group": "P-1", "property": "relaxed structure and formation energy", "method": {"name": "r²SCAN", "program": "dft", "known_error": "On compounds of Pa to Cm in our tests, with or without rVV10, it missed over 50 measured formation enthalpies by 0.07 to 0.08 eV per atom and 147 volumes by 2.2% on average."}, "notes": ["A learned potential took the relaxation's first steps, and DFT finished it. No distortion of lower symmetry was looked for, except any that an order of spins or orbitals brings, so the crystal may be unstable against one.", "The values with spin–orbit coupling rest on a further run, with no atom moved and the spins started along c. All the others leave it out. With Pa to Cm we haven't tested the coupling's effect on the formation energy against measurement, and it can differ much between functionals and between programs.", "The hull is built from a list of measured and predicted phases of these elements, in the same method. Most of those were relaxed by a learned potential and then loosely by DFT, which in a few left the potential's cell as it was.", "In our tests the cohesive energies of Th to Cm missed by up to 1 eV per atom.", "The density takes Pu's mass number as 244.", "A label such as K1 counts that element's sites, in the structure's order.", "The formation energy is relative to bcc K, distorted δ-Pu (not its usual form, antiferromagnetic in r²SCAN, unlike the real metal) and O₂ molecules.", "Our list of phases has no other structure of this formula, so none was compared.", "A partly filled 5f shell has several states in r²SCAN, and a calculation can end in one that is up to 0.1 eV per atom above the lowest, with another gap and another ranking of the magnetic orders.", "The moments on plutonium are the spins alone, without the orbital moment, which opposes the spin and is usually as large or larger. The real moments on plutonium, and their order, may be quite different, or they may vanish.", "Plutonium has no stable isotope, so this crystal is radioactive.", "r²SCAN can choose the wrong magnetic order, or give one to a crystal that really has none."], "caution": "Some of these results are doubtful; see the notes after them.", "values": {"formation_energy_eV_per_atom": -2.198, "energy_above_hull_meV_per_atom": 6, "cohesive_energy_eV_per_atom": 4.28, "band_gap_eV": 0.8, "gap_is_direct": true, "least_direct_gap_eV": 0.8, "density_g_per_cm3": 4.51, "volume_Å3_per_atom": 17.7, "magnetic_order": "ferromagnetic", "kind_of_order_is_decided_in_this_method": false, "net_moment_μB_per_formula_unit": 2.0, "formation_energy_with_spin_orbit_eV_per_atom": -2.246, "band_gap_with_spin_orbit_eV": 0.72, "dimensions_of_bonding": 3, "is_polar": false, "nearest_neighbours_Å": {"Pu–O": 1.98, "K–O": 2.61}, "neighbours": {"K1": "6 O (2 at 2.61, 2 at 2.66 and 2 at 3.29 Å)", "K2": "6 O (2 at 2.65, 2 at 2.70 and 2 at 2.71 Å)", "K3": "6 O (3 at 2.62 to 2.67 and 3 at 3.04 to 3.13 Å)", "K4": "6 O at 2.62 to 3.11 Å", "K5": "6 O at 2.67 to 2.84 Å", "Pu": "6 O at 1.98 to 2.29 Å [PuO₆ octahedron, uneven bonds, angles 76 to 95°]", "O1, O3 and O4": "1 Pu at 1.99 to 2.09 Å and 5 K (4 at 2.61 to 2.77 and 1 at 3.11 to 3.29 Å)", "O2": "1 Pu at 1.98 Å and 5 K at 2.66 to 3.13 Å", "O5": "2 Pu at 2.21 and 2.29 Å (104° apart) and 4 K at 2.65 to 3.04 Å"}, "shortest_distances_of_other_pairs_Å": {"K–K": 3.52, "Pu–Pu": 3.53, "K–Pu": 3.66}, "lowest_mixture_of_other_formulas": [{"formula": "K5PuO6", "space_group": "C2/m", "share_of_atoms": 0.6, "formation_energy_eV_per_atom": -2.114, "structure_is_from": "Alexandria"}, {"formula": "K3PuO4", "space_group": "P2/c", "share_of_atoms": 0.4, "formation_energy_eV_per_atom": -2.338, "structure_is_from": "Alexandria"}], "energy_above_that_mixture_meV_per_atom": 6}, "structure": {"cell": {"a": 6.434, "b": 6.437, "c": 9.648, "alpha": 108.96, "beta": 101.46, "gamma": 102.01}, "sites": [["K", "1a", 0, 0, 0], ["K", "1f", 0.5, 0, 0.5], ["K", "2i", 0.0039, 0.3924, 0.8016], ["K", "2i", 0.0191, 0.7969, 0.5952], ["K", "2i", 0.4994, 0.7996, 0.0953], ["Pu", "2i", 0.4933, 0.4061, 0.3054], ["O", "2i", 0.2866, 0.4065, 0.109], ["O", "2i", 0.2947, 0.0998, 0.2662], ["O", "2i", 0.3036, 0.7435, 0.8064], ["O", "2i", 0.3045, 0.2897, 0.6576], ["O", "2i", 0.314, 0.57, 0.4611]], "relaxed_in": "r²SCAN", "before_relaxation": {"source": "a guess, made by putting other elements into another crystal's structure, and relaxing or resizing it with learned potentials", "space_group": "P-1", "cell": {"a": 6.424, "b": 6.444, "c": 9.643, "alpha": 108.96, "beta": 101.53, "gamma": 102.19}, "sites": [["K", "1a", 0, 0, 0], ["K", "1f", 0.5, 0, 0.5], ["K", "2i", 0.0003, 0.3933, 0.7975], ["K", "2i", 0.0205, 0.8029, 0.5964], ["K", "2i", 0.4972, 0.7976, 0.0949], ["Pu", "2i", 0.4946, 0.4042, 0.3057], ["O", "2i", 0.2898, 0.4055, 0.1109], ["O", "2i", 0.2961, 0.0966, 0.2663], ["O", "2i", 0.3038, 0.7475, 0.806], ["O", "2i", 0.3057, 0.2902, 0.6581], ["O", "2i", 0.3151, 0.5687, 0.462]]}}, "notes_on_the_results": {"notes": ["Through its 6 O, Pu shares an edge with 1 Pu. That count leaves out K.", "The relaxed crystal is itself among the listed phases, one built by analogy with a form of K₄UO₅.", "The magnetic order is undecided, since the lowest states are too close to rank with confidence.", "The band gap is direct, at the zone-boundary point k = (0.5, 0, −0.5). Both edges of the gap belong to the majority spin. The valence bands are as high at the zone-boundary point k = (0.5, −0.5, 0), to within 0.01 eV. r²SCAN puts the filled 5f levels of plutonium too high and the empty ones too low, so the real gap may be much wider than r²SCAN's, as it was by 1.5 to 2 eV in our tests of three dioxides. Here k is in the reciprocal axes of the conventional cell."]}, "run_times": {"relaxation_and_ground_state": ["The learned potential PET-OMat, first guess at the structure, which DFT may not use (20 atoms): 10 s on 4 vCPUs (Intel Xeon).", "r²SCAN single point, 45 runs: from 10 s (20 atoms, 72 k-points, light settings) to 5.0 min (40 atoms, 40 k-points, spin-polarised, light settings) on 16 vCPUs, summing to 74 min.", "r²SCAN single point (80 atoms, 18 k-points, spin-polarised, light settings): 10 min on 32 vCPUs (Intel Xeon).", "r²SCAN relaxation (20 atoms, 72 k-points, spin-polarised, 7 steps): 4.6 min on 16 vCPUs (Intel Xeon).", "r²SCAN single point with band energies, 3 runs (20 atoms, spin-polarised): from 48 s (45 k-points, bands at 19 k-points) to 3.4 min (128 k-points, bands at 259 k-points) on 16 vCPUs (Intel Xeon), summing to 5.9 min.", "r²SCAN+SOC single point with band energies (20 atoms, 45 k-points, bands at 19 k-points): 4.6 min on 16 vCPUs (Intel Xeon).", "Together these used 29 vCPU-hours."]}}